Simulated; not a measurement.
{"formula": "ScCu4Zn2", "space_group": "I4/mmm", "property": "relaxed structure and formation energy", "method": {"name": "r²SCAN", "program": "dft", "known_error": "On alloys and other crystals with few anions or none in our tests, it missed measured formation enthalpies by 0.05 eV per atom and volumes by 1.5% on average. Its competing phases and elements may have used any of our builds. Put on one zero, their energies agreed within 0.13 meV per atom in nine of ten, but about one magnetic run in fifty ended in another state."}, "notes": ["A learned potential took the relaxation's first steps, and DFT finished it. No distortion of lower symmetry was looked for, except any that an order of spins or orbitals brings, so the crystal may be unstable against one.", "The hull is built from a list of measured and predicted phases of these elements, in the same method. Most of those were relaxed by a learned potential and then loosely by DFT, which in a few left the potential's cell as it was.", "In our tests the cohesive energies of 22 transition metals missed by 0.4 eV per atom on average, and a compound carries its elements' errors in proportion.", "The states at the Fermi level are averaged over about 0.1 eV.", "The formation energy is relative to hcp Sc (ferromagnetic in r²SCAN, unlike the real metal; the moments lower that metal by about 40 meV per Sc atom), fcc Cu and hcp Zn.", "Our list of phases has no other structure of this formula, so none was compared."], "structure": {"cell": {"a": 6.272, "c": 4.841}, "sites": [["Sc", "2a", 0, 0, 0], ["Cu", "8h", 0.3075, 0.3075, 0], ["Zn", "4d", 0, 0.5, 0.25]], "relaxed_in": "r²SCAN", "before_relaxation": {"source": "a calculated one from the Alexandria database", "space_group": "C2/m", "cell": {"a": 7.991, "b": 6.296, "c": 4.916, "beta": 126.81}, "sites": [["Sc", "2a", 0, 0, 0], ["Cu", "8j", 0.192, 0.1935, 0.6913], ["Zn", "4i", 0.4976, 0, 0.2466]]}}, "values": {"formation_energy_eV_per_atom": -0.199, "energy_above_hull_meV_per_atom": 31, "cohesive_energy_eV_per_atom": 3.42, "band_gap_eV": 0.0, "states_at_fermi_level_per_eV_per_atom": 0.5, "unenhanced_sommerfeld_coefficient_mJ_per_K2_per_mol_of_atoms": 1.19, "density_g_per_cm3": 7.5, "volume_Å3_per_atom": 13.6, "magnetic_order": "none", "dimensions_of_bonding": 3, "is_polar": false, "nearest_neighbours_Å": {"Cu–Cu": 2.41, "Zn–Zn": 2.42, "Sc–Cu": 2.73}, "neighbours": {"Sc": "12 Cu (4 at 2.73 and 8 at 2.96 Å)", "Cu": "4 Cu (2 at 2.41 and 2 at 2.63 Å), 4 Zn at 2.58 Å and 3 Sc (1 at 2.73 and 2 at 2.96 Å)", "Zn": "2 Zn at 2.42 Å and 8 Cu at 2.58 Å"}, "shortest_distances_of_other_pairs_Å": {"Sc–Zn": 3.36}, "lowest_mixture_of_other_formulas": [{"formula": "Sc2Cu7Zn3", "space_group": "Cm", "share_of_atoms": 0.857, "formation_energy_eV_per_atom": -0.251, "structure_is_from": "our own calculations"}, {"formula": "Cu5Zn8", "space_group": "I-43m", "share_of_atoms": 0.098, "formation_energy_eV_per_atom": -0.126, "structure_is_from": "the Materials Project"}, {"formula": "Cu3Zn", "space_group": "Pm-3m", "share_of_atoms": 0.045, "formation_energy_eV_per_atom": -0.076, "structure_is_by_analogy": true}], "energy_above_that_mixture_meV_per_atom": 31}, "notes_on_the_results": {"notes": ["The crystal's relaxation began in space group C2/m with 7 atoms in the primitive cell, and ended within 0.03 Å of the higher symmetry of space group I4/mmm.", "The relaxed crystal is itself among the listed phases, one from Alexandria.", "No lower state came from starting with parallel or opposed spins."]}, "run_times": {"relaxation_and_ground_state": ["The learned potential PET-MAD, first guess at the structure, which DFT may not use (7 atoms): 9 s on 4 vCPUs (AMD EPYC).", "r²SCAN single point, 7 runs: from 7 s (7 atoms, 320 k-points, light settings) to 22 s (14 atoms, 160 k-points, spin-polarised, light settings) on 4 vCPUs (AMD EPYC), summing to 91 s.", "r²SCAN single point, 3 runs (14 atoms, spin-polarised, light settings): from 11 s to 19 s (both of those: 180 k-points) on 16 vCPUs (AMD EPYC), summing to 42 s.", "r²SCAN relaxation, 2 runs (7 atoms): 11 s (384 k-points, 6 steps) and 14 s (10×10×10 k-mesh, 5 steps) on 16 vCPUs (AMD EPYC).", "r²SCAN single point with band energies (7 atoms, 8×8×8 k-mesh, bands at 248 k-points): 21 s on 4 vCPUs (AMD EPYC).", "Together these used 26 vCPU-minutes."]}}